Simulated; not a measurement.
{"formula": "Eu2GeRuO8", "space_group": "P1", "property": "relaxed structure and formation energy", "method": {"name": "r²SCAN", "program": "dft", "known_error": "On oxides and halides in our tests, it missed measured formation enthalpies by 0.07 eV per atom and volumes by 1% on average. Its competing phases and elements may have used any of our builds. Put on one zero, their energies agreed within 0.13 meV per atom in nine of ten, but about one magnetic run in fifty ended in another state."}, "notes": ["A learned potential took the relaxation's first steps, and DFT finished it. No distortion of lower symmetry was looked for, except any that an order of spins or orbitals brings, so the crystal may be unstable against one.", "The hull is built from a list of measured and predicted phases of these elements, in the same method. Most of those were relaxed by a learned potential and then loosely by DFT, which in a few left the potential's cell as it was.", "In our tests the cohesive energies of 22 transition metals missed by 0.4 eV per atom on average, and a compound carries its elements' errors in proportion.", "A label such as Eu1 counts that element's sites, in the structure's order.", "r²SCAN puts Eu's filled 4f levels too high, which narrows the gap of a compound of divalent Eu or closes it, and its volume can be 5% too small. It also binds trivalent Eu too weakly, by about 0.6 eV for each Eu atom beyond its usual error, in our test against measurement.", "Beside the open 4f shell of trivalent Ce, Eu or Yb, the gap in r²SCAN usually opens at the 4f levels, and was 4 to 8 times too narrow in our tests on five oxides.", "The calculation leaves out spin–orbit coupling, which is strong on Ru, and can change or remove the moments, and with them the order and any gap.", "r²SCAN can choose the wrong magnetic order, or give one to a crystal that really has none."], "caution": "Some of these results are doubtful; see the notes after them.", "values": {"formation_energy_eV_per_atom": -2.142, "energy_above_hull_meV_per_atom": 19, "cohesive_energy_eV_per_atom": 5.25, "band_gap_eV": 0.16, "gap_is_direct": false, "least_direct_gap_eV": 0.18, "density_g_per_cm3": 6.67, "volume_Å3_per_atom": 12.57, "magnetic_order": "ferromagnetic", "kind_of_order_is_decided_in_this_method": false, "net_moment_μB_per_formula_unit": 14.0, "dimensions_of_bonding": 3, "is_polar": true, "nearest_neighbours_Å": {"Ge–O": 1.75, "Ru–O": 1.76, "Eu–O": 2.33}, "neighbours": {"Eu1": "8 O at 2.33 to 2.54 Å [EuO₈ triangular dodecahedron]", "Eu2": "8 O (7 at 2.34 to 2.48 and 1 at 2.83 Å) [EuO₈ triangular dodecahedron; 1 more O at 3.31 Å]", "Ge": "4 O at 1.75 to 1.81 Å [GeO₄ tetrahedron, angles 102 to 115°]", "Ru": "5 O (4 at 1.76 to 1.85 and 1 at 2.12 Å) [distorted RuO₅ trigonal bipyramid]", "O1, O4, O6 and O8": "1 Ru at 1.76 to 1.85 Å and 2 Eu at 2.34 to 2.52 Å", "O2, O3 and O7": "1 Ge at 1.75 to 1.77 Å and 2 Eu at 2.33 to 2.40 Å", "O5": "1 Ge at 1.81 Å, 1 Ru at 2.12 Å (Ge–O–Ru 116°) and 2 Eu at 2.54 and 2.83 Å"}, "shortest_distances_of_other_pairs_Å": {"Ge–Ru": 3.35, "Eu–Ge": 3.5, "Eu–Ru": 3.58, "Eu–Eu": 3.73}, "lowest_mixture_of_other_formulas": [{"formula": "EuRuO4", "space_group": "Pbcn", "share_of_atoms": 0.5, "formation_energy_eV_per_atom": -2.014, "structure_is_by_analogy": true}, {"formula": "Eu2Ge2O7", "space_group": "Fd-3m", "share_of_atoms": 0.458, "formation_energy_eV_per_atom": -2.515, "structure_is_by_analogy": true}, {"formula": "O2", "space_group": "C2/m", "share_of_atoms": 0.042, "formation_energy_eV_per_atom": -0.028, "structure_is_from": "the Materials Project"}], "energy_above_that_mixture_meV_per_atom": 19}, "structure": {"cell": {"a": 5.018, "b": 5.28, "c": 6.523, "alpha": 110.98, "beta": 108.36, "gamma": 92.4}, "sites": [["Eu", "1a", 0, 0, 0], ["Eu", "1a", 0.2209, 0.7087, 0.4701], ["Ge", "1a", 0.5027, 0.5046, 0.9866], ["Ru", "1a", 0.7411, 0.2492, 0.5412], ["O", "1a", 0.0118, 0.0801, 0.6596], ["O", "1a", 0.2754, 0.6788, 0.8367], ["O", "1a", 0.3258, 0.4117, 0.1482], ["O", "1a", 0.4285, 0.0166, 0.339], ["O", "1a", 0.5974, 0.2025, 0.8007], ["O", "1a", 0.6926, 0.5995, 0.6478], ["O", "1a", 0.8365, 0.7201, 0.1573], ["O", "1a", 0.9096, 0.2956, 0.3396]], "relaxed_in": "r²SCAN", "before_relaxation": {"source": "a guess, made by putting other elements into another crystal's structure, and relaxing or resizing it with learned potentials", "space_group": "C2", "cell": {"a": 7.021, "b": 11.36, "c": 4.946, "beta": 130.65}, "sites": [["Eu", "2a", 0, 0, 0], ["Eu", "2b", 0, 0.2683, 0.5], ["Ge", "2a", 0, 0.5151, 0], ["Ru", "2b", 0, 0.7247, 0.5], ["O", "4c", 0.1371, 0.8326, 0.4008], ["O", "4c", 0.1551, 0.428, 0.9029], ["O", "4c", 0.2117, 0.6003, 0.4008], ["O", "4c", 0.2313, 0.1755, 0.0676]]}}, "notes_on_the_results": {"notes": ["The crystal's relaxation began in space group C2 with 12 atoms in the primitive cell, and didn't keep that symmetry.", "Through its 8 O, each Eu shares edges with 4 Eu and 1 Ru, and corners with 4 Ge and 3 Ru. Through its 4 O, Ge shares corners with 8 Eu and 1 Ru. Through its 5 O, Ru shares edges with 2 Eu, and corners with 6 Eu and 1 Ge.", "The formation energy is relative to distorted bcc Eu (antiferromagnetic in r²SCAN), diamond Ge, hcp Ru and O₂ molecules.", "Another structure of this formula, one built by analogy with a form of Gd₂GeMoO₈, in space group C2, lies 4 meV per atom above the crystal, which counts as a tie, and has nearly the same volume.", "Its Eu has a moment of about 6 μB, which marks it as trivalent, or nearly so. The real trivalent ion has no moment in its ground state, since its orbital moment, which is left out here, cancels its spin. r²SCAN also puts its one empty majority-spin 4f level at or just above the Fermi level, which closes any real gap or makes it far too narrow.", "The magnetic order is undecided, since an order that lay near or below parallel spins in rougher runs has no final run on this structure.", "The band gap is indirect, from a point near k = (0.05, −0.43, 0.11) to the zone-boundary point k = (0.5, 0, 0). Both edges of the gap belong to the majority spin. The least direct gap within one spin lies at the zone-boundary point k = (0.5, 0, 0). Here k is in the reciprocal axes of the conventional cell."]}, "run_times": {"relaxation_and_ground_state": ["The learned potential PET-OMat, first guess at the structure, which DFT may not use (12 atoms): 12 s on 4 vCPUs (AMD EPYC).", "r²SCAN single point (12 atoms, 60 k-points, spin-polarised): 51 s on 4 vCPUs (Intel Xeon).", "r²SCAN single point, 44 runs (spin-polarised): from 15 s (24 atoms, 100 k-points, light settings) to 3.8 min (24 atoms, 300 k-points) on 16 vCPUs, summing to 35 min.", "r²SCAN relaxation, 6 runs (spin-polarised): from 36 s (24 atoms, 128 k-points, 7 steps) to 4.6 min (24 atoms, 140 k-points, 9 steps) on 16 vCPUs, summing to 12 min.", "r²SCAN single point with band energies, 3 runs (12 atoms, 288 k-points, spin-polarised): from 58 s (bands at 68 k-points) to 2.4 min (bands at 15 k-points) on 16 vCPUs (Intel Xeon), summing to 4.5 min.", "Together these used 14 vCPU-hours."]}}